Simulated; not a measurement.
{"formula": "CaLa4Co2", "space_group": "P-1", "property": "Bader charges", "method": {"name": "r²SCAN, with Bader's analysis of the density", "program": "our DFT code", "known_error": "In our tests on over 100 crystals, our DFT code's and VASP's mean charges of an element differed by 0.01 e in the median, and by about 0.3 e at most, in perchlorates, where our DFT code's match a calculation with all the electrons."}, "notes": ["Sites are numbered by element in the order of the structure's list, and are given only where an element's atoms differ by 0.05 e or more.", "A Bader charge is not an oxidation state: in a salt it's usually smaller, and in an alloy it also counts how the atoms share the space.", "Our own script averages the atoms' charges, and gives any maximum of the density on a bond between two like atoms of a non-metal or metalloid to those atoms.", "Electrons between the atoms, as in an electride, count as an atom's unless the density has a maximum there.", "The remaining notes are on the crystal's structure and ground state.", "r²SCAN puts the magnetic metals Cr, Fe and Co too low in energy beside many of their compounds, so one that has been made can seem unstable, most of all where that element is among its competing phases.", "r²SCAN can give a metal moments that are too large, or that the real one lacks, and can choose the wrong order."], "values": {"mean_charges_e": {"Ca": 0.57, "La": 0.5, "Co": -1.28}, "charges_of_unlike_sites_e": {"La1": 0.45, "La2": 0.54}, "mean_basin_volumes_Å3": {"Ca": 36.4, "La": 37.9, "Co": 21.3}}, "structure": {"cell": {"a": 3.957, "b": 6.163, "c": 9.727, "alpha": 99.73, "beta": 98.96, "gamma": 92.15}, "sites": [["Ca", "1a", 0, 0, 0], ["La", "2i", 0.262, 0.8826, 0.6289], ["La", "2i", 0.2718, 0.5585, 0.2713], ["Co", "2i", 0.2426, 0.3525, 0.5385]], "relaxed_in": "r²SCAN", "starting_structure": "a calculated one from the Alexandria database"}, "ground_state": {"method": "r²SCAN", "program": "our DFT code", "energy_above_hull_meV_per_atom": 108, "magnetic_order": "antiferromagnetic"}, "notes_on_the_results": {"notes": ["The remaining notes are on the crystal's structure and ground state.", "The crystal's relaxation began in space group C2/m with 7 atoms in the primitive cell, and didn't keep that symmetry."]}, "run_times": {"this_property": ["Our DFT code, r²SCAN single point with Bader charges (14 atoms, 240 k-points, spin-polarised): 44 min on 16 vCPUs (AMD EPYC)."]}}